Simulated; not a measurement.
{"material": "amorphous Ti₇₁La₁₇Hf₁₂ oxide", "family": "amorphous high-κ oxides", "design": {"base": "Ti", "second": "La", "second_percent": 17, "third": "Hf", "third_percent": 12, "fourth": null, "fourth_percent": 0, "nitrogen": 0}, "nominal_atomic_percent": {"Hf": 4.12, "La": 5.83, "O": 65.69, "Ti": 24.36}, "method": "One cell of this glass, which learned potentials quenched from the melt and DFT then relaxed. One cell's values scatter about the glass's. Springs kept the hot anions from pairing. So fast a quench leaves more disorder than a real glass has, and the composition may really crystallise or unmix. VASP then calculated the cells in r²SCAN+rVV10 at one k-point, without spin. A cell counts as relaxed if no force is over 0.15 eV/Å. A learned potential proposes how the ions follow a strain or a field, and directions in which it slides are pinned. That can leave one cell's modulus a fifth too high. The moduli are Voigt's averages, an upper bound. Neighbours are counted within 1.32 times the cation's usual distance to its three nearest anions, and their means are over the cations. The mean bond length averages each kind of bond's median. The formation energy is from the elements' crystals and molecules, whose runs had their own cutoff and k-meshes, with no correction. The electrons' responses are plain r²SCAN's. The spectrum is of independent electrons on a finer mesh, with the empty bands raised by HSE06's shift. Tauc's line is fitted where α is 30,000 to 200,000 per cm, and no gap is given where it ends well below the cells' lowest transitions. The index is at 633 nm, from ε∞ in a finite field, with that spectrum's dispersion.", "check_against_measurements": {"summary": "Against measurements on dense films and bulk glasses of oxides and oxynitrides, this method's mean error, and its root-mean-square error in a change, were: density 1% low and 5% (45 cases); Young's modulus 18% low and 21% (29 cases); index 1% high and 3% (34 cases); dielectric constant κ 3% low and 37% (76 cases); Tauc gap 13% low and 23% (31 cases, and 1 with no value). Over amorphous materials of all sorts, they were 1% high and 2% for 50 bond lengths, and 1% high and 13% for 53 coordination numbers. No formation energy or thermal conductivity was compared.", "properties": {"density": {"bar": "met", "least_change_taken_as_resolved": "12%"}, "Young's modulus": {"bar": "missed, with an error in a change of 21% (23% among films), against a bar of 11% and 64% for predicting no change", "least_change_taken_as_resolved": "26%"}, "refractive index": {"bar": "missed, with an error in a change of 4.1% among films, against a bar of 3.5% and 19% for predicting no change", "least_change_taken_as_resolved": "7%"}, "dielectric constant κ": {"bar": "missed, with an error in a change of 37% (45% among films), against a bar of 15% and 90% for predicting no change", "least_change_taken_as_resolved": "57%"}, "Tauc gap": {"bar": "missed, with an error in a change of 23%, against a bar of 9% and 39% for predicting no change", "least_change_taken_as_resolved": "26%"}, "mean bond length": {"bar": "missed, with an error in a change of 2.7% among films, against a bar of 2% and 22% for predicting no change", "least_change_taken_as_resolved": "4%"}, "mean coordination number": {"bar": "missed, with an error in a change of 13% (15% among films), against a bar of 10% and 69% for predicting no change", "least_change_taken_as_resolved": "17%"}}}, "atoms_in_the_cell": {"Hf": 4, "La": 6, "O": 65, "Ti": 24}, "density_g_per_cm3": 5.16, "youngs_modulus_gpa": 99.265, "mean_coordination": 6.147, "mean_bond_length_angstrom": 2.092, "formation_energy_ev_per_atom": -3.472, "bulk_modulus_gpa": 98.245, "shear_modulus_gpa": 37.273, "failures": [], "structure_from_the_learned_potential": {"cubic_cell_side_angstrom": 10.647, "positions_angstrom": {"Hf": [[2.801, 2.996, 9.468], [7.0, 9.708, 7.407], [10.353, 2.063, 8.779], [2.417, 1.168, 1.727]], "La": [[5.994, 2.119, 3.491], [3.372, 6.518, 9.329], [1.528, 1.19, 5.85], [9.822, 4.228, 4.628], [6.686, 2.013, 9.805], [1.504, 6.846, 2.858]], "O": [[3.924, 0.243, 7.617], [8.745, 9.012, 8.095], [1.879, 3.789, 5.556], [7.939, 1.063, 3.214], [8.46, 1.873, 8.104], [6.423, 1.09, 7.105], [7.915, 7.873, 5.925], [5.406, 5.979, 1.674], [10.308, 0.483, 7.154], [7.994, 10.477, 5.723], [10.438, 0.213, 9.733], [4.014, 9.01, 9.76], [1.998, 10.06, 0.451], [1.788, 6.911, 5.126], [6.296, 6.704, 10.159], [3.822, 2.76, 2.421], [7.665, 5.439, 6.76], [6.935, 7.43, 3.408], [7.155, 4.437, 9.6], [7.846, 2.953, 5.511], [9.375, 2.915, 10.438], [3.539, 1.286, 10.471], [6.075, 10.088, 3.562], [0.765, 3.809, 9.174], [6.611, 10.241, 9.334], [3.443, 7.589, 7.168], [4.669, 2.673, 8.495], [1.731, 9.465, 8.095], [9.775, 3.005, 2.394], [1.067, 6.339, 8.551], [5.252, 5.702, 7.822], [8.371, 5.944, 1.326], [3.57, 10.327, 2.566], [3.672, 5.176, 3.237], [1.1, 4.526, 3.035], [1.819, 1.538, 8.422], [9.071, 0.203, 1.253], [5.318, 6.138, 5.307], [8.907, 6.49, 8.736], [10.553, 3.081, 6.93], [9.74, 6.471, 3.622], [1.894, 1.948, 3.627], [6.052, 3.629, 1.192], [6.711, 4.561, 3.849], [5.562, 9.021, 5.833], [3.485, 4.542, 0.068], [1.448, 2.644, 0.639], [4.128, 7.954, 3.585], [0.275, 5.552, 0.577], [10.02, 1.559, 4.754], [4.279, 0.904, 5.055], [0.008, 8.401, 9.935], [10.351, 5.692, 6.418], [10.417, 8.23, 1.774], [6.363, 0.935, 1.223], [5.497, 9.067, 1.163], [0.015, 8.318, 6.669], [2.933, 7.427, 0.983], [5.136, 3.247, 5.685], [2.788, 4.485, 7.957], [8.631, 9.219, 3.316], [0.604, 0.258, 2.263], [6.261, 7.936, 8.118], [7.848, 8.707, 0.709], [2.468, 9.59, 5.178]], "Ti": [[4.842, 1.766, 6.896], [6.945, 5.842, 8.473], [9.25, 7.092, 6.909], [6.443, 4.526, 5.583], [10.595, 3.709, 0.825], [8.66, 1.493, 6.257], [7.29, 10.255, 1.887], [9.694, 1.245, 2.888], [10.439, 6.63, 9.8], [1.869, 8.213, 6.252], [10.594, 9.838, 0.772], [7.346, 9.002, 4.535], [3.613, 9.056, 0.958], [4.228, 9.875, 4.295], [5.255, 6.598, 3.464], [8.822, 7.43, 2.478], [6.392, 8.637, 10.276], [10.461, 9.632, 8.274], [5.128, 7.339, 6.691], [4.367, 4.356, 1.619], [6.88, 5.303, 0.662], [1.048, 4.587, 7.424], [2.464, 3.707, 3.851], [2.948, 10.529, 9.053]]}}, "structure_relaxed_by_dft": {"cubic_cell_side_angstrom": 10.634, "positions_angstrom": {"Hf": [[2.796, 3.002, 9.453], [6.984, 9.692, 7.385], [10.339, 2.071, 8.777], [2.412, 1.171, 1.73]], "La": [[5.973, 2.105, 3.479], [3.374, 6.512, 9.334], [1.519, 1.183, 5.86], [9.828, 4.212, 4.643], [6.675, 2.013, 9.785], [1.498, 6.811, 2.826]], "O": [[3.955, 0.235, 7.618], [8.732, 8.985, 8.065], [1.857, 3.789, 5.562], [7.929, 1.054, 3.21], [8.444, 1.891, 8.098], [6.439, 1.1, 7.068], [7.907, 7.862, 5.909], [5.394, 5.975, 1.656], [10.273, 0.493, 7.159], [7.995, 10.454, 5.714], [10.435, 0.224, 9.723], [4.021, 8.996, 9.756], [2.003, 10.04, 0.462], [1.792, 6.906, 5.103], [6.286, 6.695, 10.148], [3.811, 2.741, 2.404], [7.633, 5.43, 6.742], [6.933, 7.415, 3.389], [7.138, 4.431, 9.585], [7.829, 2.97, 5.486], [9.358, 2.914, 10.428], [3.532, 1.276, 10.444], [6.067, 10.069, 3.552], [0.768, 3.815, 9.167], [6.606, 10.227, 9.31], [3.432, 7.592, 7.173], [4.668, 2.671, 8.483], [1.731, 9.48, 8.07], [9.758, 2.997, 2.398], [1.062, 6.342, 8.567], [5.227, 5.709, 7.832], [8.377, 5.934, 1.294], [3.577, 10.328, 2.569], [3.678, 5.161, 3.241], [1.104, 4.504, 3.042], [1.824, 1.545, 8.402], [9.066, 0.186, 1.254], [5.316, 6.135, 5.299], [8.895, 6.48, 8.736], [10.528, 3.087, 6.93], [9.711, 6.452, 3.618], [1.901, 1.943, 3.638], [6.049, 3.617, 1.183], [6.642, 4.555, 3.805], [5.55, 9.008, 5.82], [3.48, 4.526, 0.075], [1.435, 2.633, 0.632], [4.135, 7.947, 3.565], [0.298, 5.547, 0.6], [10.002, 1.564, 4.755], [4.279, 0.898, 5.054], [0.005, 8.406, 9.908], [10.335, 5.691, 6.43], [10.405, 8.202, 1.757], [6.362, 0.939, 1.217], [5.501, 9.065, 1.17], [0.025, 8.309, 6.67], [2.93, 7.415, 0.981], [5.123, 3.242, 5.677], [2.787, 4.486, 7.958], [8.622, 9.205, 3.3], [0.608, 0.261, 2.264], [6.258, 7.92, 8.096], [7.837, 8.685, 0.701], [2.472, 9.581, 5.177]], "Ti": [[4.843, 1.762, 6.885], [6.934, 5.836, 8.458], [9.236, 7.102, 6.914], [6.428, 4.518, 5.554], [10.577, 3.705, 0.836], [8.627, 1.5, 6.257], [7.269, 10.231, 1.883], [9.687, 1.238, 2.894], [10.421, 6.626, 9.813], [1.873, 8.197, 6.242], [10.583, 9.823, 0.765], [7.34, 8.988, 4.52], [3.616, 9.046, 0.974], [4.219, 9.852, 4.301], [5.251, 6.571, 3.451], [8.807, 7.414, 2.464], [6.378, 8.629, 10.256], [10.45, 9.621, 8.262], [5.113, 7.328, 6.684], [4.373, 4.344, 1.623], [6.873, 5.292, 0.653], [1.042, 4.591, 7.416], [2.469, 3.702, 3.868], [2.959, 10.52, 9.046]]}}, "run_times": ["melt and quench on the learned potential PET-MAD-S 1.6 (with VASP's single points, to correct its pressure), 6 runs (99 to 102 atoms): 6,630 to 6,912 s each on 4 vCPUs (AMD EPYC).", "r²SCAN+rVV10 relaxation in VASP, 6 runs (99 to 102 atoms): 363 to 820 s each on 16 vCPUs (AMD EPYC, Intel Xeon).", "r²SCAN response to a field in VASP, 4 runs (99 to 102 atoms): 2,163 to 3,862 s each on 16 vCPUs (AMD EPYC).", "r²SCAN response to a field in VASP (again, by damped steps, as the Born charges had missed their sum rule) (99 atoms): 2,933 s on 16 vCPUs (AMD EPYC).", "r²SCAN+rVV10 force constants in VASP, 4 runs (99 to 102 atoms): 861 to 1,384 s each on 16 vCPUs (AMD EPYC, Intel Xeon).", "r²SCAN+rVV10 elastic constants in VASP, 6 runs (99 to 102 atoms): 1,147 to 2,118 s each on 16 vCPUs (AMD EPYC, Intel Xeon).", "HSE06 levels in VASP, 4 runs (99 to 102 atoms): 240 to 714 s each on 16 vCPUs (AMD EPYC, Intel Xeon).", "r²SCAN optical spectrum in VASP, 4 runs (99 to 102 atoms): 743 to 1,275 s each on 16 vCPUs (AMD EPYC, Intel Xeon)."]}